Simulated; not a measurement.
{"series": "XPS lines: the vacancy at site 99 in a stack of HfO₂/SiO₂ on Si(001), and in stacks of the same bonding, by the high-κ layer's share of Zr", "what_changes": "the high-κ layer's share of Zr. The atom with the hole differs too, as each member says", "about": "These values are gathered from the members' own records, and the series may have further members that aren't given here. A pair of members is compared in the methods that have both. The methods disagree on it if two put it in opposite orders, each by more than any stated margin, and it's otherwise too close to tell if one is within that margin. Signs are counted likewise. A percentage is null where the mean size is within the margin. Agreement between methods doesn't show that they're right.", "quantities": [{"quantity": "the change that the defect makes in an atom's O 1s binding energy, in eV, with the defect in charge 0", "methods_and_checks": ["XPS binding energies by ΔSCF in VASP 6.6.1, with plane waves to 420 eV and PAW potentials, in the screened hybrid HSE06, the meta-GGA r²SCAN and the GGA PBEsol, each self-consistent. A binding energy is the total energy with one core electron taken from one atom, less the ground state's, with the atoms held. The valence electrons relax about the hole. The hole is spherical and has no spin, and the other core electrons are frozen, so there are no multiplets, spin–orbit splittings, satellites or widths. The structures were relaxed beforehand in our DFT code's HSE06. The runs have the one k-point (¼, ¼, ¼). The electron leaves the cell, and the hole's periodic images are removed by this study's own solution of Komsa and Pasquarello's model, with the layers' calculated optical permittivities. That leaves a lone hole at its nearest interface, with the thick layer on each side going on for ever, and with any layer of under 8.5 Å between them as it is. No layer has free carriers. The defect has the lowest form that a search found near its site, from starts that were built by rule or proposed by learned potentials. It's named as it was built, and its bonds show what it became. Only a few of the added and near atoms have a hole. Most near ones were picked for a bond to an added atom or for the largest change of their potential in our DFT code, so they aren't typical. Each charge has the spin that a search for lower electronic states found in our DFT code, and keeps it with the hole. Of the charges that stayed at the defect, those given are up to three that HSE06 has lowest as the Fermi level crosses the gap of Si, with the one at its top, and the neutral one of a bare O vacancy. None under −4 was tried, and those over +4 only for some impurities and added protons. The defect's own images are removed by that model too, with static permittivities, and its cell is lined up with the clean stack at the far atoms. Each binding energy is calculated as a difference from the same line in a gas, and put on an absolute scale by the measured O 1s at 539.9 eV in H₂O (as given in Huang, J. Chem. Theory Comput., 20, 7990, 2024). A shift uses no measured value. The valence edge of Si is its bulk's, at the layer's middle in the clean stack, in each functional's own bands, and a crystal's includes spin–orbit coupling. Its distance from this cell's last filled level is our DFT code's, with r²SCAN's for PBEsol. A measurement from the Fermi level is higher by that level's height over the edge. Against measurements, this study's HSE06 values (r²SCAN's at metals) were off on average by 0.32 eV (28.4%) in 55 shifts of atoms at interfaces or defects (with the right sign in 50 of the 51 of 0.3 eV or more), 0.33 eV (12.1%) in 16 shifts between layers (with the right sign in 16 of the 16 of 0.3 eV or more) and 0.42 eV (42% of a typical shift of 1 eV) in 38 lines counted from another element's or from a metal's Fermi level. Our marks are 25% with nine right signs in ten for each of the first two groups, and 0.5 eV for the third. By those, the first misses. Without GeO₂'s values, whose miss led us to change Ge's PAW file, the first group was 0.29 eV (26.6%) off, and the first misses. 49 more measured values have no calculated one. A measured peak's assignment to a bonding is itself often inferred, and some were measured on another shell, as Ga's and Ge's 3d. Of the shifts in the first two groups, O's 12 were 0.50 eV (32.1%) off. As a test of the frozen core, HSE06's shifts between gas molecules were set against all-electron ΔSCF in PySCF: O 1s was, on average over 15 shifts, 0.02 eV (1%) off. Each value is one atom's, in one small model, and atoms of one bonding differ by a few tenths of an eV in a glass. The core is frozen but for the hole."], "members": [{"member": "0%: a vacancy of O (built at O99), 0.1 Å into the amorphous SiO₂ from interface 1: O106, 2.2 Å from the defect's centre, with bonds to two Si", "HSE06": -0.07, "r²SCAN": -0.08, "PBEsol": -0.08}, {"member": "100%: a vacancy of O (built at O99), 0.1 Å into the amorphous SiO₂ from interface 1: O106, 2.2 Å from the defect's centre, with bonds to two Si", "HSE06": -0.07, "r²SCAN": -0.08, "PBEsol": -0.08}, {"member": "48%: a vacancy of O (built at O99), 0.1 Å into the amorphous SiO₂ from interface 1: O106, 2.2 Å from the defect's centre, with bonds to two Si", "HSE06": -0.07, "r²SCAN": -0.08, "PBEsol": -0.08}], "agreement": {"margin": 0.1, "all methods": {"on_each_member's_sign": {"agree": 0, "disagree": 0, "too_close_to_tell": 3}, "on_each_pair's_order": {"agree": 0, "disagree": 0, "too_close_to_tell": 3}}, "r²SCAN against HSE06": {"on_each_member's_sign": {"agree": 0, "disagree": 0, "too_close_to_tell": 3}, "on_each_pair's_order": {"agree": 0, "disagree": 0, "too_close_to_tell": 3}, "mean_difference": -0.01, "mean_absolute_difference_as_percent_of_the_mean_size": null, "mean_absolute_difference_in_changes_between_members_as_percent_of_their_mean_size": null}, "PBEsol against HSE06": {"on_each_member's_sign": {"agree": 0, "disagree": 0, "too_close_to_tell": 3}, "on_each_pair's_order": {"agree": 0, "disagree": 0, "too_close_to_tell": 3}, "mean_difference": -0.01, "mean_absolute_difference_as_percent_of_the_mean_size": null, "mean_absolute_difference_in_changes_between_members_as_percent_of_their_mean_size": null}}}, {"quantity": "the change that the defect makes in an atom's Si 2p binding energy, in eV, with the defect in charge 0", "methods_and_checks": ["XPS binding energies by ΔSCF in VASP 6.6.1, with plane waves to 420 eV and PAW potentials, in the screened hybrid HSE06, the meta-GGA r²SCAN and the GGA PBEsol, each self-consistent. A binding energy is the total energy with one core electron taken from one atom, less the ground state's, with the atoms held. The valence electrons relax about the hole. The hole is spherical and has no spin, and the other core electrons are frozen, so there are no multiplets, spin–orbit splittings, satellites or widths. The structures were relaxed beforehand in our DFT code's HSE06. The runs have the one k-point (¼, ¼, ¼). The electron leaves the cell, and the hole's periodic images are removed by this study's own solution of Komsa and Pasquarello's model, with the layers' calculated optical permittivities. That leaves a lone hole at its nearest interface, with the thick layer on each side going on for ever, and with any layer of under 8.5 Å between them as it is. No layer has free carriers. The defect has the lowest form that a search found near its site, from starts that were built by rule or proposed by learned potentials. It's named as it was built, and its bonds show what it became. Only a few of the added and near atoms have a hole. Most near ones were picked for a bond to an added atom or for the largest change of their potential in our DFT code, so they aren't typical. Each charge has the spin that a search for lower electronic states found in our DFT code, and keeps it with the hole. Of the charges that stayed at the defect, those given are up to three that HSE06 has lowest as the Fermi level crosses the gap of Si, with the one at its top, and the neutral one of a bare O vacancy. None under −4 was tried, and those over +4 only for some impurities and added protons. The defect's own images are removed by that model too, with static permittivities, and its cell is lined up with the clean stack at the far atoms. Each binding energy is calculated as a difference from the same line in a gas, and put on an absolute scale by the measured Si 2p at 107.3 eV in SiH₄ (as given in Ozaki, arXiv:1607.05544, 2016). A shift uses no measured value. The valence edge of Si is its bulk's, at the layer's middle in the clean stack, in each functional's own bands, and a crystal's includes spin–orbit coupling. Its distance from this cell's last filled level is our DFT code's, with r²SCAN's for PBEsol. A measurement from the Fermi level is higher by that level's height over the edge. Against measurements, this study's HSE06 values (r²SCAN's at metals) were off on average by 0.32 eV (28.4%) in 55 shifts of atoms at interfaces or defects (with the right sign in 50 of the 51 of 0.3 eV or more), 0.33 eV (12.1%) in 16 shifts between layers (with the right sign in 16 of the 16 of 0.3 eV or more) and 0.42 eV (42% of a typical shift of 1 eV) in 38 lines counted from another element's or from a metal's Fermi level. Our marks are 25% with nine right signs in ten for each of the first two groups, and 0.5 eV for the third. By those, the first misses. Without GeO₂'s values, whose miss led us to change Ge's PAW file, the first group was 0.29 eV (26.6%) off, and the first misses. 49 more measured values have no calculated one. A measured peak's assignment to a bonding is itself often inferred, and some were measured on another shell, as Ga's and Ge's 3d. Of the shifts in the first two groups, Si's 36 were 0.20 eV (10.8%) off. As a test of the frozen core, HSE06's shifts between gas molecules were set against all-electron ΔSCF in PySCF: Si 2p was, on average over 5 shifts, 0.26 eV (12%) too large. Each value is one atom's, in one small model, and atoms of one bonding differ by a few tenths of an eV in a glass. The core is frozen but for the hole."], "members": [{"member": "0%: a vacancy of O (built at O99), 0.1 Å into the amorphous SiO₂ from interface 1: Si95, 1.3 Å from the defect's centre, with bonds to three Si and one O", "HSE06": -0.6, "r²SCAN": -0.64, "PBEsol": -0.56}, {"member": "0%: a vacancy of O (built at O99), 0.1 Å into the amorphous SiO₂ from interface 1: Si96, 1.3 Å from the defect's centre, with bonds to three Si and one O", "HSE06": -0.65, "r²SCAN": -0.69, "PBEsol": -0.6}, {"member": "100%: a vacancy of O (built at O99), 0.1 Å into the amorphous SiO₂ from interface 1: Si95, 1.3 Å from the defect's centre, with bonds to three Si and one O", "HSE06": -0.61, "r²SCAN": -0.65, "PBEsol": -0.56}, {"member": "100%: a vacancy of O (built at O99), 0.1 Å into the amorphous SiO₂ from interface 1: Si96, 1.3 Å from the defect's centre, with bonds to three Si and one O", "HSE06": -0.65, "r²SCAN": -0.69, "PBEsol": -0.6}, {"member": "48%: a vacancy of O (built at O99), 0.1 Å into the amorphous SiO₂ from interface 1: Si95, 1.3 Å from the defect's centre, with bonds to three Si and one O", "HSE06": -0.6, "r²SCAN": -0.64, "PBEsol": -0.56}, {"member": "48%: a vacancy of O (built at O99), 0.1 Å into the amorphous SiO₂ from interface 1: Si96, 1.3 Å from the defect's centre, with bonds to three Si and one O", "HSE06": -0.65, "r²SCAN": -0.69, "PBEsol": -0.6}], "agreement": {"margin": 0.1, "all methods": {"on_each_member's_sign": {"agree": 6, "disagree": 0}, "on_each_pair's_order": {"agree": 0, "disagree": 0, "too_close_to_tell": 15}}, "r²SCAN against HSE06": {"on_each_member's_sign": {"agree": 6, "disagree": 0}, "on_each_pair's_order": {"agree": 0, "disagree": 0, "too_close_to_tell": 15}, "mean_difference": -0.04, "mean_absolute_difference_as_percent_of_the_mean_size": 6.4, "mean_absolute_difference_in_changes_between_members_as_percent_of_their_mean_size": null}, "PBEsol against HSE06": {"on_each_member's_sign": {"agree": 6, "disagree": 0}, "on_each_pair's_order": {"agree": 0, "disagree": 0, "too_close_to_tell": 15}, "mean_difference": 0.0467, "mean_absolute_difference_as_percent_of_the_mean_size": 7.4, "mean_absolute_difference_in_changes_between_members_as_percent_of_their_mean_size": null}}}]}